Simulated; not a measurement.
{"formula": "Mg(HSO4)2", "space_group": "P2_1/c", "property": "a calculation that gave no result", "of": {"calculation": "Bader's analysis"}, "method": {"name": "Bader's analysis, for the crystal as relaxed in r²SCAN", "program": "dft"}, "notes": ["The remaining notes are on the crystal's structure and ground state.", "The gap in r²SCAN is typically 20 to 30% too narrow, by our tests."], "structure": {"cell": {"a": 4.936, "b": 8.269, "c": 8.075, "beta": 117.33}, "sites": [["Mg", "2a", 0, 0, 0], ["H", "4e", 0.4295, -0.0213, 0.6432], ["S", "4e", 0.3333, 0.1758, 0.772], ["O", "4e", 0.0848, 0.1182, 0.8048], ["O", "4e", 0.2914, 0.1551, 0.2111], ["O", "4e", 0.3217, 0.0831, 0.6004], ["O", "4e", 0.3679, 0.6502, 0.5701]], "relaxed_in": "r²SCAN", "starting_structure": "a measured one from the Crystallography Open Database"}, "ground_state": {"method": "r²SCAN", "program": "dft", "energy_above_hull_meV_per_atom": 0, "magnetic_order": "none"}, "notes_on_the_results": {"notes": ["The DFT code has no result, since this run didn't finish."]}, "run_times": {"this_calculation": ["r²SCAN single point with Bader charges, stopped by an error, 3 runs (26 atoms, 144 k-points): 3.0 to 4.0 min each on 16 vCPUs (AMD EPYC), summing to 10 min."]}}